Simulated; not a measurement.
{"formula": "AmV2(P2O7)2", "space_group": "P-1", "property": "band gap", "method": {"name": "HSE06, without phonons or spin–orbit coupling", "program": "our DFT code", "known_error": "We have no test on such magnets, and in our tests on four magnetic dioxides of actinides HSE06 missed the measured gap by 0.3 eV on average."}, "notes": ["With americium this gap may depend on the code: in our one test, of its diiodide, VASP's was 0.4 eV narrower than our DFT code's.", "HSE06 can hold up moments and open a false gap in a compound that is really a metal, as many with one d electron or a mixed valence are.", "HSE06 with spin–orbit coupling isn't set up here for magnets.", "Spin–orbit coupling, which is left out, splits a partly filled f shell, and may change this gap markedly.", "Coordinates of k are in the reciprocal axes of the conventional cell.", "The remaining notes are on the crystal's structure and ground state.", "Nearly all the compounds of Am from which the hull is built are copies of like elements' compounds, so a missing competing phase is likelier than usual.", "A partly filled 5f shell has several states in r²SCAN, and a calculation can end in one that is up to 0.1 eV per atom above the lowest, with another gap and another ranking of the magnetic orders. In our tests against measurement, r²SCAN bound trivalent americium too weakly, by about 0.8 eV for each Am atom, and tetravalent by 0.4. So it can make americium divalent where it really isn't.", "The ground state's moments on americium are the spins alone, without the orbital moments that spin–orbit coupling brings. In trivalent americium, the usual kind, the orbital moment cancels the spin, so americium may really have no moment.", "r²SCAN puts the filled 5f levels of americium too high and the empty ones too low, which can close a gap, and then makes its magnetic order unreliable.", "r²SCAN+U can choose the wrong magnetic order, or give one to a crystal that really has none."], "caution": "The crystal's structure or ground state is in some doubt; see the notes after the results.", "structure": {"cell": {"a": 4.835, "b": 7.161, "c": 7.834, "alpha": 90.2, "beta": 87.78, "gamma": 71.82}, "sites": [["Am", "1a", 0, 0, 0], ["V", "1b", 0, 0, 0.5], ["V", "1e", 0.5, 0.5, 0], ["P", "2i", 0.041, 0.3763, 0.2415], ["P", "2i", 0.3816, 0.2277, 0.703], ["O", "2i", 0.0793, 0.1903, 0.3401], ["O", "2i", 0.0979, 0.6519, 0.9277], ["O", "2i", 0.1739, 0.1038, 0.7114], ["O", "2i", 0.1932, 0.448, 0.6575], ["O", "2i", 0.3184, 0.4254, 0.213], ["O", "2i", 0.3926, 0.8266, 0.4406], ["O", "2i", 0.505, 0.2295, 0.8812]], "relaxed_in": "r²SCAN+U (U = 1 eV on V)", "starting_structure": "a guess, made by putting other elements into another crystal's structure, with its cell estimated from like compounds, by learned potentials and a fit to DFT's volumes"}, "values": {"band_gap_eV": 0.2, "gap_type": "direct", "valence_top_at": "Γ", "conduction_bottom_at": "Γ", "least_direct_gap_eV": 0.2, "band_gap_with_spin_orbit_eV": null, "sizes_of_the_largest_moments_within_atomic_spheres_μB": {"Am": 6.13, "V": 1.74}}, "ground_state": {"method": "r²SCAN+U", "program": "our DFT code", "energy_above_hull_meV_per_atom": 20, "band_gap_eV": 0.0, "band_gap_with_spin_orbit_eV": 0.0, "magnetic_order": "ferromagnetic", "kind_of_order_is_decided_in_this_method": false}, "notes_on_the_results": {"notes": ["Both edges belong to the majority spin.", "The valence bands are as high at the zone-boundary point k = (0, 0, 0.5), to within 0.01 eV.", "The remaining notes are on the crystal's structure and ground state.", "The magnetic order is undecided, since the lowest states are too close to rank with confidence.", "The crystal comes out as a metal with its U, which suits insulators: a U favours moments, and an order of charges or orbitals that would open a gap can be missed."]}, "run_times": {"this_property": ["Our DFT code, HSE06 single point with band energies, 3 runs (21 atoms, 72 k-points, spin-polarised): from 27 min (bands at 8 k-points) to 38 min (bands at 7 k-points) on 32 vCPUs (Intel Xeon), summing to 96 min.", "Our DFT code, PBEsol+U single point, 2 runs (21 atoms, 12 k-points, spin-polarised): 33 s to 3.7 min each on 4 vCPUs (Intel Xeon).", "Our DFT code, PBEsol+U search for the lowest filling of the orbitals (21 atoms, 12 k-points, spin-polarised, light settings): 1.7 min on 4 vCPUs (Intel Xeon).", "Together these used 51 vCPU-hours."]}}